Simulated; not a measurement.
{"step": "CHCHC* → CCHC* + H*", "face": "Al₃Ti(110)", "about": "Part of a network of reactions for the thermal atomic layer deposition of Al3Ti on itself. The slab was cut from the crystal at rev-vdW-DF2's lattice (a = 3.833, c = 8.610 Å), and is 8.1 Å thick, with its lowest 57% of atoms held and Al outermost. In rev-vdW-DF2 it had the lowest surface energy of 23 endings of 9 low-index faces that aren't polar, each in its smallest cell, at chemical potentials midway between those of the film's equilibria with its two neighbouring solids. In rev-vdW-DF2's tests of this slab with Cl, CO and an adatom, a finer k-mesh than the energies' moved an energy of adsorption by up to 0.03 eV (1.9%), a wider cell (where the site was the same) by 0.007 eV (0.5%), and more held layers by 0.07 eV (4.5%), where the percentages are of those energies' mean size.", "method": "Plane-wave PAW DFT in our DFT code. rev-vdW-DF2 made the structures and vibrations, from starts that learned potentials proposed, and r²SCAN+rVV10, optB88-vdW and RPBE are single points on those structures. optB88-vdW is close kin to rev-vdW-DF2, so their agreement shows little, and RPBE has no dispersion, so it binds large fragments too weakly. A star marks what is adsorbed. Each fragment is alone in its cell on a clean face, where a film that grows is crowded and rough. Energies are electronic, with no zero-point energy unless they say so. The slab is Al66Ti18, with its lowest 48 atoms held, in a cell of 1.40 nm² by 22.5 Å, with a dipole correction. Its k-mesh is 2×2 shifted for structures and 3×3 shifted for energies, which are extrapolated from a Gaussian smearing of 0.2 eV. Each energy had a search for lower electronic states. rev-vdW-DF2's also tested for a magnet, and the other methods have spin only where it found one. Wavenumbers are with the slab held still, so by the reduced mass the stretch of a bond to one of its atoms is too low, by up to about half where that atom is much the lighter. Reactants and products are each at their lowest found, and apart, from runs that aren't among those timed here. Atoms count as bonded within 1.22 times the sum of their covalent radii plus 0.1 Å, and hollows of different stacking aren't told apart.", "search": "The learned potential PET-MAD began 18 scans and 40 guesses with the bonds half made, and refined the lowest, which it also tried at 24 other places. Another learned potential climbed from 32 copies of the lowest tops. DFT tried 1 of the lowest paths, and a lower one may exist. Moves between sites and conformers are taken to be faster than the step. One calculator jumped between all these structures, which is the likely cause of any warning on its trajectory's energy.", "known_errors": ["Against 15 barriers of small molecules on Ru, Rh, Ir and NiAl, derived from measurements (three are those of functionals that match molecular beams, one of them RPBE), the mean absolute error was 0.41 eV (46% of the mean size) in rev-vdW-DF2, 0.50 (55%) in r²SCAN+rVV10, 0.35 (39%) in optB88-vdW and 0.16 (18%) in RPBE. On average rev-vdW-DF2 put the 7 from the gas 0.56 eV (77%) too low, the 5 splittings on the surface 0.29 eV (31%) too low and the 3 recombinations 0.28 eV (22%) too high. In rev-vdW-DF2, 29 differences between them of over 0.2 eV (0.87 on average) were 58% off, and 86% had the right sign. So rev-vdW-DF2 missed our pass mark (0.2 eV and 25%, with differences under 50% off and 85% right in sign). RPBE met it. Trends between faces are barely tested. No measured case had a halogen, a precursor or a large ligand, or was on Mo or a silicide.", "A random 162 steps were searched again on PET-MAD alone, about three times as hard and from another seed. In rev-vdW-DF2 its top was over 0.1 eV lower (about 14% of a typical barrier) in 24, and that much higher in 11. Only 10 of the lower ones were converged saddles that lead to the products, and those were at most 0.5 eV lower.", "As a test of the program alone, VASP made r²SCAN+rVV10 single points on the same structures for 1099 steps of smaller fragments without spin. Its barriers differed from our DFT code's by a mean 0.004 eV (0.6% of their mean size), and by at most 0.03."], "outcome": "The top is a saddle that was converged on DFT's forces, with a negative curvature along its mode. DFT relaxations from its two sides gave the structures before and after it. Those could stop at 0.05 eV/Å, so either may be a shelf and no true minimum.", "top_above_the_reactants_eV": {"rev-vdW-DF2": 1.04, "r²SCAN+rVV10": 1.17, "optB88-vdW": 1.07, "RPBE": 1.18, "range": "0.14 eV, 13% of their mean size (0.13 eV without RPBE)"}, "reaction_energy_eV": {"rev-vdW-DF2": 0.21, "r²SCAN+rVV10": 0.29, "optB88-vdW": 0.2, "RPBE": 0.38, "range": "0.18 eV, 67% of their mean size (0.09 eV without RPBE)", "signs": "agree"}, "rates": {"about": "By transition-state theory, at kT/h over the highest in free energy of the top and the two sides, with no tunnelling, diffusion or count of equivalent paths. Where two fragments meet, a constant is per site, and is to be multiplied by both coverages. The adsorbate's atoms vibrate harmonically on a rigid slab, with imaginary modes and those under 50 cm⁻¹ raised to that, which understates the entropy of what is loosely bound.", "°C": [200, 300, 400], "forward": {"rev-vdW-DF2_zero_point_change_to_the_top_eV": -0.16, "rev-vdW-DF2_prefactor_over_the_top_at_300_°C_per_s": "9.9e+12", "log10_rate_constant_per_s": {"rev-vdW-DF2": [3.6, 5.3, 6.5], "r²SCAN+rVV10": [2.1, 4.1, 5.4], "optB88-vdW": [3.3, 5.0, 6.3], "RPBE": [2.0, 4.0, 5.4], "range": [1.6, 1.3, 1.1], "range_without_RPBE": [1.5, 1.2, 1.1]}}, "backward": {"rev-vdW-DF2_zero_point_change_to_the_top_eV": -0.06, "rev-vdW-DF2_prefactor_over_the_top_at_300_°C_per_s": "1.4e+13", "log10_rate_constant_per_s": {"rev-vdW-DF2": [4.9, 6.4, 7.4], "r²SCAN+rVV10": [4.3, 5.9, 7.0], "optB88-vdW": [4.4, 6.0, 7.1], "RPBE": [5.1, 6.6, 7.6], "range": [0.8, 0.7, 0.6], "range_without_RPBE": [0.6, 0.5, 0.4]}}}, "in_rev-vdW-DF2": {"apart": {"CHCHC*": "C to 2 Al and 1 Ti (×2); C to 1 Ti", "CCHC*": "C to 2 Al and 1 Ti (×2); C to 1 Ti", "H*": "H to 2 Al and 1 Ti"}, "along_the_path": {"before": {"eV_against_the_top_on_the_structures_mesh": -0.32, "parting_C4–H5_Å": 1.16, "bonded": "C to 2 Al and 1 Ti (×2); C to 1 Ti; H to 1 Ti"}, "top": {"eV_against_the_top_on_the_structures_mesh": 0.0, "parting_C4–H5_Å": 1.58, "bonded": "C to 2 Al and 1 Ti (×2); C to 1 Ti; H to 2 Al and 1 Ti"}, "after": {"eV_against_the_top_on_the_structures_mesh": -0.4, "parting_C4–H5_Å": 2.31, "bonded": "C to 2 Al and 1 Ti (×2); C to 1 Ti; H to 2 Al and 1 Ti"}}, "at_the_top": {"bonds_to_the_slab_Å": {"C1–Al(s)": [1.95, 1.96], "C1–Ti(s)": [2.26], "C2–Ti(s)": [2.47], "C4–Al(s)": [1.94, 2.05], "C4–Ti(s)": [2.35], "H5–Ti(s)": [1.88], "H5–Al(s)": [1.95, 2.0]}, "own_bonds_Å": {"C1–C2": 1.41, "C2–H3": 1.11, "C2–C4": 1.42}, "bader_charge_e": -3.6, "bader_charges_e": {"C1": -1.63, "C2": -0.04, "H3": 0.02, "C4": -1.45, "H5": -0.49}, "work_function_eV": {"clean": 4.3, "with_it": 4.23}, "d_band_centre_of_the_bonded_atoms_when_clean_eV": 1.23, "largest_move_of_a_slab_atom_Å": 0.56, "wavenumbers_cm-1": "943i 237 297 326 413 422 455 649 810 852 1167 1226 1278 1313 2885", "structure_Å": "C1 0.00 0.00 0.78; C2 0.31 -1.27 1.31; H3 1.22 -1.37 1.93; C4 -0.25 -2.48 0.83; H5 -1.43 -1.87 -0.05; Ti(s) -0.05 -1.20 -1.13; Al(s) 1.43 1.19 0.16; Al(s) -1.51 1.02 0.09; Al(s) -1.54 -3.83 0.32; Al(s) 1.33 -3.49 0.01; Al(s) -2.82 -1.23 -1.25"}}, "run_times": ["a search for a fragment's poses with the learned potential PET-MAD (89 atoms): 405 s on 16 vCPUs (AMD EPYC).", "a search for a step's saddles with the learned potential PET-MAD (89 atoms): 952 s on 16 vCPUs (AMD EPYC).", "rev-vdW-DF2 search for a saddle and its ends in our DFT code, with the learned potential PET-MAD choosing the steps (89 atoms): 223 s on 16 vCPUs (AMD EPYC).", "rev-vdW-DF2 relaxation of a slab in our DFT code (84 atoms): 22 s on 16 vCPUs (AMD EPYC).", "rev-vdW-DF2 single point on a slab in our DFT code, with a search for lower electronic states, 3 runs (84 to 89 atoms): 23 to 285 s each on 16 vCPUs (AMD EPYC).", "r²SCAN+rVV10 single point on a slab in our DFT code, with a search for lower electronic states, 2 runs (84 to 89 atoms): 110 to 300 s each on 16 vCPUs (AMD EPYC, Intel Xeon).", "optB88-vdW single point on a slab in our DFT code, with a search for lower electronic states, 2 runs (84 to 89 atoms): 33 to 43 s each on 16 vCPUs (AMD EPYC).", "RPBE single point on a slab in our DFT code, with a search for lower electronic states, 2 runs (84 to 89 atoms): 24 to 31 s each on 16 vCPUs (AMD EPYC).", "searches for saddles and their ends with a learned potential, and not DFT (89 atoms): 26 s on one shared H100.", "rev-vdW-DF2 force constants of an adsorbate by finite differences in our DFT code (89 atoms): 887 s on 16 vCPUs (Intel Xeon)."]}